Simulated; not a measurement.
{"formula": "Sc3InO", "space_group": "Imma", "property": "optical response and colour of a metal", "method": {"name": "r²SCAN", "program": "dft", "known_error": "In our tests on 21 metals, its reflectance near 633 nm missed the measured one by 4 percentage points in the median, but by 19 to 28 in copper, TiN and AuAl₂, and in an earlier test by 38 in VN."}, "notes": ["The spectrum is that of independent particles, without local fields or spin–orbit coupling. The free electrons' damping isn't calculated, but taken as 0.1 eV. The transitions between bands are smeared by 0.1 eV, and their lifetimes, which would smooth peaks and dips, are left out.", "A reflectance is a flat surface's at normal incidence, and the colour is that of its mirror reflection in daylight. They and ε are means over polarisations. The film is free-standing and has that mean ε, and the sunlight is AM1.5G. The sphere is far smaller than the wavelength, and a value for a range is a mean over photon energy.", "The lowest plasmon is taken as the first energy at which ε₁ rises through zero with an ε₂ under 2, or under 5 if that zero is sharp. The strongest peak of energy loss can lie far higher. Over 8 eV ε₁ often grazes zero, so the plasmon can be many eV wide, and another zero could have counted. Its energy hasn't been tested against measurement."], "structure": {"cell": {"a": 4.383, "b": 4.397, "c": 18.599}, "sites": [["Sc", "4e", 0, 0.25, 0.055], ["Sc", "4e", 0, 0.25, 0.5706], ["Sc", "4e", 0, 0.25, 0.8117], ["In", "4e", 0, 0.25, 0.3163], ["O", "4e", 0, 0.25, 0.9341]], "relaxed_in": "r²SCAN", "starting_structure": "a calculated one from the Alexandria database"}, "values": {"unscreened_plasma_energy_of_free_electrons_eV": 2.04, "least_unscreened_plasma_energy_over_polarisations_eV": 1.63, "polarisation_of_plasmon_and_onset": "along a", "lowest_plasmon_eV": 9.09, "interband_onset_eV": null, "reflectance_percent": {"450 nm": 49, "550 nm": 45, "633 nm": 49, "650 nm": 50}, "permittivity_at_633_nm": {"ε1": 0.44, "ε2": 15}, "interband_ε2": {"0.5 eV": 45, "0.75 eV": 33, "1 eV": 26, "1.25 eV": 22, "1.5 eV": 20, "2 eV": 15, "3 eV": 9.5, "5 eV": 7.9}, "colour_CIELAB": {"L*": 74, "a*": 3, "b*": -2, "C*": 4}, "sunlight_absorbed_by_an_opaque_piece_percent": 49, "daylight_through_a_10_nm_film_percent": 31, "width_of_hyperbolic_range_eV": 0.0, "absorption_of_a_small_sphere_in_water_um2_per_um3": {"400 to 700 nm": 19, "700 to 1350 nm": 6.0}, "mean_interband_ε2_from_800_to_2500_nm": 28}, "ground_state": {"method": "r²SCAN", "program": "dft", "energy_above_hull_meV_per_atom": 63, "magnetic_order": "none"}, "notes_on_the_results": {"notes": ["The free electrons' plasma energy is 2.04 eV (2.3 along a, 2.2 along b and 1.6 along c). The plasmon is given for light polarised along a, where the crystal conducts best. That polarisation's ε₁ first rises through zero at 0.33 eV, but with an ε₂ of 55 that is too damped to count as a plasmon. The lowest zero that is sharp, or has little loss, is the plasmon at 9.09 eV.", "For light polarised along a, the ε₂ of the transitions between bands is already over 1 at 0.3 eV, the lowest energy that is looked at, so no onset is given. A clear window, in which it stays under 1 just above the plasmon, is looked for only where the plasmon lies under 5 eV.", "At 633 nm, by axis, ε is 3.0 + 17i along a, 0.59 + 14i along b and −2.2 + 16i along c. Depending on the polarisation, it reflects 48% along a, 47% along b and 53% along c, a contrast of 6 points.", "The absorption of a small sphere of it in water has no strong, clear peak between 0.5 and 5 eV, but rises to 57 μm² per μm³ by 5 eV. The sphere's plasmon needs ε₁ near −3.5 and a small ε₂.", "From 3.95 eV to 5.31 eV, ε₁ is negative for one polarisation and positive for another, and that is the widest of several such stretches. But to count as hyperbolic it has to be larger in size than ε₂ in both, and no such range is 0.05 eV wide. Within that stretch it comes nearest at 4.16 eV, where ε is −1.7 + 8.6i along a, 0.28 + 8.0i along b and 1.8 + 7.3i along c.", "The remaining notes are on the crystal's structure and ground state.", "The crystal lies 63 meV per atom above another structure of this formula, one from OQMD in space group Pm-3m."]}, "run_times": {"this_property": ["r²SCAN single point with independent-particle optics (10 atoms, 392 k-points, 196-point k-mesh for the optics, 136 bands, k·p interpolation between the k-points): 94 s on 4 vCPUs (AMD EPYC)."]}}